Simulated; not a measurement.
{"formula": "HfTa2N", "space_group": "P4/nmm", "property": "orbital make-up of the electronic states", "method": {"name": "r²SCAN, with Löwdin's projections of the states", "program": "our DFT code", "known_error": "In our tests on 61 crystals, our DFT code and VASP agreed within 0.05 eV on a centre and 1 point on a share nine times in ten, but another choice of orbitals often changes a share by 10 to 60% of itself, and typically moves a centre by 0.1 eV, or by 0.3 for an early metal's d and 0.7 for a metal's p."}, "notes": ["Our DFT code projects the states on free atoms' orbitals, made orthogonal by Löwdin's method, and our own script averages over energy, so counts and shares are approximate.", "A shell's centre is the mean energy of the middle 80% of its filled states, over all its element's atoms, and its marks are the means around their 10% and 90% points. Its count includes its share of the bonds, so a formally empty shell has one too.", "What a shell has below the lowest energy that is counted, as in the 2s bands of N, O and F, is left out, so its count can be short.", "Energies are from the Fermi level, and states are counted down to −12 eV. A shell may have gaps between its marks, so its centre is a mean and needn't be a level. Weight in a distant band can pull a mark far out, and the centre too.", "Densities of states are of both spins, and are converged to about 5%, except beside narrow peaks and in dips. Those at the Fermi level are averaged over about 0.1 eV, so beside a steep edge they take in its tail.", "The rest of the states lies in shells that aren't named, such as most elements' outer s, or in no orbital, as between the atoms. Most metals' empty p shells aren't projected on, so their neighbours' counts and shares take in part of that weight.", "These states are calculated without spin–orbit coupling, which would split Hf 5d and Ta 5d."], "structure": {"origin_choice": 2, "cell": {"a": 3.29, "c": 11.168}, "sites": [["Hf", "2c", 0.25, 0.25, 0.0998], ["Ta", "2c", 0.25, 0.25, 0.4258], ["Ta", "2c", 0.25, 0.25, 0.714], ["N", "2c", 0.25, 0.25, 0.9046]], "relaxed_in": "r²SCAN", "starting_structure": "a calculated one from the Alexandria database"}, "values": {"filled_shells": {"Hf 5d": {"electrons_per_atom": 2.6, "centre_eV": -3.71, "lower_mark_eV": -7.0, "upper_mark_eV": -0.5}, "Ta 5d": {"electrons_per_atom": 3.9, "centre_eV": -1.98, "lower_mark_eV": -4.3, "upper_mark_eV": -0.4}, "N 2p": {"electrons_per_atom": 4.1, "centre_eV": -5.77, "lower_mark_eV": -7.3, "upper_mark_eV": -3.8}}, "states_at_the_fermi_level_per_eV_per_atom": 0.58, "mean_states_per_eV_per_atom_in_ranges_from_the_fermi_level": {"−1.5 to 0 eV": 0.76, "−0.3 to 0 eV": 0.67, "0 to 0.3 eV": 0.51, "0 to 1.5 eV": 0.51}, "shares_at_the_fermi_level_percent": {"Ta 5d": 64, "Hf 5d": 21, "N 2p": 3, "the rest": 12}, "states_at_the_fermi_level_per_eV_per_atom_of_its_element": {"Hf 5d": 0.48, "Ta 5d": 0.75, "N 2p": 0.073}}, "ground_state": {"method": "r²SCAN", "program": "our DFT code", "energy_above_hull_meV_per_atom": 54, "magnetic_order": "none"}, "notes_on_the_results": {"notes": ["Within 1.5 eV of the Fermi level the density of states, per eV and atom and averaged over about 0.1 eV, is highest (0.95) at +0.40 eV. It stays above half of that from −2.28 to +0.78 eV. Within 1.5 eV of the Fermi level it is lowest (0.23) at the upper end of that range."]}, "run_times": {"this_property": ["Our DFT code, r²SCAN single point with density of states (8 atoms, 484 k-points, 2,400-point k-mesh for the density of states): 10 s on 16 vCPUs (AMD EPYC)."]}}